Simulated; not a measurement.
{"formula": "CdP2", "space_group": "Pna2_1", "property": "Seebeck coefficient against doping and temperature", "of": {"carriers": "holes"}, "method": {"name": "Boltzmann equation at a constant relaxation time, on HSE06's bands with spin–orbit coupling, as our own script fitted them to its levels and r²SCAN's", "program": "The DFT code and BoltzTraP2 26.3.1", "known_error": "In our only tests with gaps over 1 eV in r²SCAN, on three oxides and TiCoSb, whose gaps reach 2.2 eV, it fell short of all 14 measured coefficients, typically by a third. Our checks add no k-points between the lines that a note describes, so a value can occasionally be off by several times what they show, above all where many bands cross near an edge, as in a supercell."}, "notes": ["Each mass is that of one parabolic band with as many holes and the same conductivity or Seebeck coefficient.", "The values without an axis are for grains of all orientations side by side.", "While one sign of carrier conducts, the coefficient depends on how the relaxation time changes with energy, and not on its length. The second set of values has scattering in proportion to the density of states, which in doped crystals missed measurements by more, nearly always falling short, and sometimes had the wrong sign.", "Doping only moves the Fermi level in the static crystal's bands, which is crude at 10²¹ per cm³. Phonon drag and polarons are left out, and whether the crystal can be so doped or so heated isn't calculated.", "The remaining notes are on the crystal's structure and ground state.", "The gap in r²SCAN is typically 20 to 30% too narrow, by our tests."], "structure": {"cell": {"a": 9.932, "b": 5.434, "c": 5.202}, "sites": [["Cd", "4a", 0.1521, 0.101, 0], ["P", "4a", 0.0065, 0.7259, 0.1488], ["P", "4a", 0.1201, 0.441, 0.3456]], "relaxed_in": "r²SCAN", "starting_structure": "a measured one from the Crystallography Open Database"}, "values": {"net_doping_per_cm3": [1e+18, 1e+19, 1e+20, 1e+21], "seebeck_coefficient_microvolt_per_K": {"300 K": [509, 314, 150, 81], "600 K": [659, 462, 278, 144], "900 K": [746, 548, 355, 184]}, "seebeck_coefficient_with_scattering_by_density_of_states_microvolt_per_K": {"300 K": [442, 247, 74, -7], "600 K": [544, 347, 158, 25], "900 K": [622, 424, 231, 73]}, "seebeck_coefficient_by_axis_microvolt_per_K": {"a": {"300 K": [524, 331, 180, 110], "600 K": [714, 517, 332, 180], "900 K": [791, 593, 397, 213]}, "b": {"300 K": [503, 308, 141, 65], "600 K": [638, 440, 255, 121], "900 K": [722, 524, 331, 164]}, "c": {"300 K": [508, 314, 147, 75], "600 K": [650, 453, 268, 135], "900 K": [736, 538, 345, 176]}}, "conductivity_over_relaxation_time_1e18_per_ohm_m_s": {"300 K": [0.044, 0.44, 4.1, 27], "600 K": [0.034, 0.33, 3.2, 24], "900 K": [0.025, 0.25, 2.5, 21]}, "conductivity_over_relaxation_time_by_axis_1e18_per_ohm_m_s": {"a": {"300 K": [0.021, 0.21, 2.0, 22], "600 K": [0.021, 0.21, 2.1, 22], "900 K": [0.021, 0.21, 2.1, 20]}, "b": {"300 K": [0.057, 0.56, 5.1, 29], "600 K": [0.039, 0.39, 3.6, 24], "900 K": [0.026, 0.26, 2.5, 20]}, "c": {"300 K": [0.055, 0.55, 5.1, 31], "600 K": [0.04, 0.4, 3.8, 27], "900 K": [0.029, 0.29, 2.8, 23]}}, "undoped_seebeck_coefficient_microvolt_per_K": {"900 K": -181}, "undoped_seebeck_coefficient_with_scattering_by_density_of_states_microvolt_per_K": {"900 K": -338}, "undoped_seebeck_coefficient_by_axis_microvolt_per_K": {"a": {"900 K": null}, "b": {"900 K": -160}, "c": {"900 K": -318}}, "undoped_conductivity_over_relaxation_time_1e18_per_ohm_m_s": {"900 K": 2.2e-05}, "undoped_conductivity_over_relaxation_time_by_axis_1e18_per_ohm_m_s": {"a": {"900 K": 1.6e-05}, "b": {"900 K": 2.3e-05}, "c": {"900 K": 2.9e-05}}, "undoped_carriers_of_each_sign_per_cm3": {"900 K": 370000000000000.0}, "fermi_level_below_the_valence_band_top_eV": {"300 K": [-0.09, -0.02, 0.06, 0.19], "600 K": [-0.25, -0.13, 0.0, 0.16], "900 K": [-0.45, -0.27, -0.09, 0.11]}, "conductivity_mass_in_electron_masses": {"300 K": [0.64, 0.64, 0.69, 1.0], "600 K": [0.84, 0.84, 0.89, 1.2], "900 K": [1.1, 1.1, 1.1, 1.3]}, "seebeck_mass_in_electron_masses": {"300 K": [1.1, 1.1, 1.3, 2.8], "600 K": [1.8, 1.8, 2.0, 2.9], "900 K": [2.4, 2.4, 2.4, 2.8]}, "highest_power_factor_over_relaxation_time_1e10_W_per_m_K2_s": {"300 K": 18, "600 K": 50, "900 K": 71}, "doping_at_that_power_factor_per_cm3": {"300 K": 1e+21, "600 K": 1e+21, "900 K": 1e+21}, "seebeck_coefficient_at_that_power_factor_microvolt_per_K": {"300 K": 81, "600 K": 144, "900 K": 184}, "with_a_coefficient_of_at_least_100_microvolt_per_K": {"highest_power_factor_over_relaxation_time_1e10_W_per_m_K2_s": {"300 K": 14}, "doping_at_that_power_factor_per_cm3": {"300 K": 4e+20}, "seebeck_coefficient_at_that_power_factor_microvolt_per_K": {"300 K": 100}}, "gap_of_these_bands_eV": 2.1}, "ground_state": {"method": "r²SCAN", "program": "dft", "energy_above_hull_meV_per_atom": 0, "magnetic_order": "none"}, "notes_on_the_results": {"notes": ["The bands are r²SCAN's, corrected by a fit to HSE06's own levels at 38 k-points. Near the edges the fit misses a point that is left out of it by about 4 meV, on average.", "The bands have a gap of 2.10 eV, against a gap of 1.62 eV in r²SCAN with spin–orbit coupling.", "Within 0.3 eV of their top, the valence bands have maxima at a point near k = (0, 0, 0.21) (2 valleys), at a point near k = (0, 0.46, 0) (2 valleys, with one spin, 0.11 eV lower), at Γ (one valley, 0.12 eV lower), at the zone-boundary point k = (0, 0.5, 0) (one valley, 0.16 eV lower) and further off at other points. Here k is in the reciprocal axes of the conventional cell. Valleys with a barrier of under 15 meV between them count as one. Where the coupling parts the spins, a valley that is named for a point may lie beside it. Where two bands cross, the interpolation can make the crossing look like a valley.", "The sums count the calculated bands' states within 1.2 eV of the band edges, with BoltzTraP2's limit on the Fermi function's argument (fd._FD_XMAX) set to 60. For the second set, our script finds the mean squared velocity at each energy in bins of 0.005 meV, on up to eight randomly shifted k-meshes.", "BoltzTraP2 interpolated the bands from 959 k-points that symmetry leaves distinct, and misses further points near the edges by about 2 meV. The crystal's lattice planes lie up to 9.9 Å apart, so each k-point near a band edge was put on a line of 12 across the zone, at right angles to those planes. As a check, the sums were repeated with lines of half as many, and with a Fourier series that is smoother from one line to the next, each time with other random shifts. That changes the given tables of Seebeck coefficients and conductivities by 2% or less, with a coefficient's size taken as at least 86 μV/K and at most 500. Any that it changes by over 5%, or doesn't give, is null, as is an axis's coefficient wherever its conductivity is. So is any mass or power factor that rests on one, or itself changes by over 10%, or whose best doping isn't settled.", "The undoped values hang on the gap, and the coefficient above all on the assumption that electrons and holes have the same relaxation time. At 900 K they hold only for a perfect crystal, since a real one's defects can outnumber so few carriers. At 300 and 600 K so few carriers cross the gap that they aren't given.", "The highest power factor is sought among the dopings of 10¹⁷ to 10²¹ per cm³ that give the coefficient the carriers' own sign, and leave the Fermi level within 0.5 eV of the gap. At 300, 600 and 900 K it is still rising at one of those limits. At 300 K its coefficient is under 100 μV/K in size, so the carriers' own conduction of heat would leave a poor thermoelectric."]}, "run_times": {"this_property": ["r²SCAN+SOC single point with band energies, 13 runs (12 atoms, 36 k-points): from 22 s (bands at 24 k-points) to 8.7 min (bands at 113 k-points) on 16 vCPUs, summing to 28 min.", "Gaussian-process model of a hybrid's correction to the bands, 3 runs: 3 s each on 4 vCPUs (Intel Xeon), summing to 9 s.", "HSE06+SOC single point with band energies, 2 runs (12 atoms, 18 k-points, light settings): 5.3 min (bands at 12 k-points) and 7.2 min (bands at 18 k-points) on 16 vCPUs (AMD EPYC).", "BoltzTraP2, band interpolation and Boltzmann transport, 3 runs (12 atoms, 24 bands): from 27 s to 43 s (both of those: 959 irreducible k-points) on 4 vCPUs (Intel Xeon), summing to 1.8 min.", "BoltzTraP2, band interpolation and search for valleys (12 atoms, 24 bands, 400 irreducible k-points): 11 s on 4 vCPUs (Intel Xeon).", "Together these used 11 vCPU-hours."]}}